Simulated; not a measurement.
{"formula": "TaFeCo", "space_group": "Imma", "property": "optical response and colour of a metal", "method": {"name": "r²SCAN", "program": "dft", "known_error": "In our tests on 21 metals, its reflectance near 633 nm missed the measured one by 4 percentage points in the median, but by 19 to 28 in copper, TiN and AuAl₂, and in an earlier test by 38 in VN."}, "notes": ["The spectrum is that of independent particles, without local fields or spin–orbit coupling. The free electrons' damping isn't calculated, but taken as 0.1 eV. The transitions between bands are smeared by 0.1 eV, and their lifetimes, which would smooth peaks and dips, are left out.", "A reflectance is a flat surface's at normal incidence, and the colour is that of its mirror reflection in daylight. They and ε are means over polarisations. The film is free-standing and has that mean ε, and the sunlight is AM1.5G. The sphere is far smaller than the wavelength, and a value for a range is a mean over photon energy. The dip is the lowest clear local minimum from 390 to 750 nm, and its place is only rough.", "These are the figures of the magnetic order that is given, and can change much with that order. The plasma energy and colour can be far off if the moments are false.", "The lowest plasmon is taken as the first energy at which ε₁ rises through zero with an ε₂ under 2, or under 5 if that zero is sharp. The strongest peak of energy loss can lie far higher. Over 8 eV ε₁ often grazes zero, so the plasmon can be many eV wide, and another zero could have counted. Its energy hasn't been tested against measurement.", "The remaining notes are on the crystal's structure and ground state.", "r²SCAN puts the magnetic metals Cr, Fe and Co too low in energy beside many of their compounds, so one that has been made can seem unstable, most of all where that element is among its competing phases.", "r²SCAN can give a metal moments that are too large, or that the real one lacks, and can choose the wrong order."], "caution": "The crystal's structure or ground state is in some doubt; see the notes after the results.", "values": {"unscreened_plasma_energy_of_free_electrons_eV": 3.67, "least_unscreened_plasma_energy_over_polarisations_eV": 3.52, "polarisation_of_plasmon_and_onset": "none, as they are those of the mean ε", "lowest_plasmon_eV": 20.45, "interband_onset_eV": null, "reflectance_percent": {"450 nm": 57, "550 nm": 57, "633 nm": 60, "650 nm": 61}, "permittivity_at_633_nm": {"ε1": -2.1, "ε2": 27}, "dip_in_reflectance": {"wavelength_nm": 400, "reflectance_percent": 53}, "interband_ε2": {"0.5 eV": 86, "0.75 eV": 64, "1 eV": 46, "1.25 eV": 43, "1.5 eV": 37, "2 eV": 26, "3 eV": 18, "5 eV": 9.5}, "plasmonic_quality_−ε1/ε2_at_633_nm": 0.08, "colour_CIELAB": {"L*": 81, "a*": 0, "b*": 1, "C*": 1}, "sunlight_absorbed_by_an_opaque_piece_percent": 38, "daylight_through_a_10_nm_film_percent": 17, "width_of_hyperbolic_range_eV": 0.0, "absorption_of_a_small_sphere_in_water_um2_per_um3": {"400 to 700 nm": 12, "700 to 1350 nm": 3.7}, "mean_interband_ε2_from_800_to_2500_nm": 53}, "structure": {"cell": {"a": 4.754, "b": 4.941, "c": 6.674}, "sites": [["Ta", "4e", 0, 0.25, 0.6198], ["Fe", "4c", 0.25, 0.25, 0.25], ["Co", "4a", 0, 0, 0]], "relaxed_in": "r²SCAN", "starting_structure": "a calculated one from the Alexandria database"}, "ground_state": {"method": "r²SCAN", "program": "dft", "energy_above_hull_meV_per_atom": 87, "magnetic_order": "ferromagnetic", "kind_of_order_is_decided_in_this_method": false}, "notes_on_the_results": {"notes": ["The free electrons' plasma energy is 3.67 eV (3.5 along a, 3.7 along b and 3.8 along c). The mean ε₁ first rises through zero at 1.06 eV, but with an ε₂ of 45 that is too damped to count as a plasmon. The lowest zero that is sharp, or has little loss, is the plasmon at 20.45 eV.", "The mean ε₂ of the transitions between bands is already over 1 at 0.3 eV, the lowest energy that is looked at, so no onset is given. A clear window, in which it stays under 1 just above the plasmon, is looked for only where the plasmon lies under 5 eV.", "At 633 nm, depending on the polarisation, it reflects 59% along a, 59% along b and 61% along c, a contrast of 2 points.", "The absorption of a small sphere of it in water has no strong, clear peak between 0.5 and 5 eV, but rises to 56 μm² per μm³ by 5 eV. The sphere's plasmon needs ε₁ near −3.5 and a small ε₂.", "From 0.98 eV to 1.53 eV, ε₁ is negative for one polarisation and positive for another, and that is the widest of several such stretches. But to count as hyperbolic it has to be larger in size than ε₂ in both, and no such range is 0.05 eV wide. Within that stretch it comes nearest at 1.08 eV, where ε is 1.7 + 47i along a, −3.6 + 43i along b and 3.8 + 44i along c.", "The remaining notes are on the crystal's structure and ground state.", "The magnetic order is undecided, since the lowest states are too close to rank with confidence."]}, "run_times": {"this_property": ["r²SCAN single point with independent-particle optics (6 atoms, 1,152 k-points, 576-point k-mesh for the optics, 107 bands, k·p interpolation between the k-points, spin-polarised): 2.8 min on 4 vCPUs (AMD EPYC)."]}}